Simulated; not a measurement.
{"formula": "Zr3N4", "space_group": "I-43d", "property": "relaxed structure and ground state", "method": {"name": "PBE0", "program": "dft", "in_general": "The crystal is relaxed with density functional theory in a plane-wave PAW code, using PBE0, a hybrid functional with a quarter of exact exchange, with spin. DFT starts from a learned potential's guess (PET-MAD or PET-OMat) where that lies near the starting structure, and from the starting structure too where the guess goes far. A few collinear magnetic orders are tried wherever a moment survives, and the relaxation keeps the starting symmetry unless such an order lowers it. All this is at 0 K, for perfectly ordered crystals, without zero-point energy, spin–orbit coupling, a Hubbard U or long-range dispersion forces. Here r²SCAN relaxes each crystal first and searches its magnetic orders. PBE0 then relaxes it again on a coarser k-mesh, and its energy is corrected to the usual mesh by the change that r²SCAN shows between the two. In HSE06, where we tested it, that leaves an error of about 2 meV per atom in an insulator, and up to 20 in a metal. Where both functionals give a crystal no moments and a gap of over 0.15 eV, and r²SCAN shows that the coarser mesh displaces its structure, that is corrected in the same way.", "caveats": ["PBE0 is meant for wide gaps. In our tests, those that it put under 5 eV were 0.5 eV too wide on average, though ZnO's and AgCl's were a little too narrow."]}, "structure": {"cell": {"a": 6.742}, "sites": [["Zr", "12a", 0.375, 0, 0.25], ["N", "16c", 0.0654, 0.0654, 0.0654]], "relaxed_in": "PBE0", "starting_structure": "a measured one from the Crystallography Open Database", "before_relaxation": {"space_group": "I-43d", "cell": {"a": 6.74}, "sites": [["Zr", "12a", 0.375, 0, 0.25], ["N", "16c", 0.063, 0.063, 0.063]]}}, "values": {"volume_Å3_per_atom": 10.94, "density_g_per_cm3": 7.15, "formation_energy_eV_per_atom": -1.64, "band_gap_eV": 2.25, "least_direct_gap_eV": 2.25, "magnetic_order": "none"}, "measured": ["Measured at an unlisted temperature: a = 6.740 Å (Zerr et al., Nature Materials, 2003; COD 1533301). That crystal was made under high pressure. The relaxed volume is 0.1% larger. In the measured cell, the relaxed fractional coordinates put every atom within 0.03 Å of its measured place."], "notes_on_the_results": {"notes": ["Relaxed Zr₃N₄: space group I-43d, 14 atoms in the primitive cell, 10.94 Å³ per atom, 7.15 g/cm³", "Neighbours: Zr has 8 N (4 at 2.21 and 4 at 2.47 Å) and 12 Zr (8 at 3.15 and 4 at 3.77 Å). N has 6 Zr (3 at 2.21 and 3 at 2.47 Å).", "Formation energy: −1.640 eV per atom, from hcp Zr (space group P6_3/mmc) and N₂ molecules.", "Magnetism: no moments.", "r²SCAN had relaxed the crystal to 11.11 Å³ per atom.", "Band gap (PBE0): 2.25 eV, direct, at Γ. On this structure r²SCAN's gap is 1.00 eV, and direct. PBE0 is meant for wide gaps. In our tests, those that it put under 5 eV were 0.5 eV too wide on average, though ZnO's and AgCl's were a little too narrow."]}, "run_times": {"this_calculation": ["r²SCAN single point, 4 runs (14 atoms): from 4 s (32 k-points) to 16 s (256 k-points) on 4 vCPUs (AMD EPYC), summing to 30 s.", "r²SCAN relaxation (14 atoms, 4×4×4 k-mesh, 5 steps): 4 s on 4 vCPUs (AMD EPYC).", "PBE0 relaxation (14 atoms, 32 k-points, 5 steps): 23 s on 16 vCPUs (AMD EPYC).", "r²SCAN single point with band energies, 2 runs (14 atoms, 6×6×6 k-mesh): 6 s (bands at 2 k-points) and 10 s (bands at 47 k-points) on 4 vCPUs (AMD EPYC).", "PBE0 single point (14 atoms, 5×5×5 k-mesh): 31 s on 16 vCPUs (Intel Xeon).", "PBE0 single point with band energies (14 atoms, 5×5×5 k-mesh, bands at 1 k-point): 68 s on 16 vCPUs (Intel Xeon).", "Together these used 36 vCPU-minutes."]}}